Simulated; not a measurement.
{"formula": "CaAgUSe4", "space_group": "Imma", "property": "orbital make-up of the electronic states", "method": {"name": "r²SCAN+rVV10, with Löwdin's projections of the states", "program": "our DFT code", "known_error": "In our tests on 61 crystals, our DFT code and VASP agreed within 0.05 eV on a centre and 1 point on a share nine times in ten, but another choice of orbitals often changes a share by 10 to 60% of itself, and typically moves a centre by 0.1 eV, or by 0.3 for an early metal's d and 0.7 for a metal's p."}, "notes": ["Our DFT code projects the states on free atoms' orbitals, made orthogonal by Löwdin's method, and our own script averages over energy, so counts and shares are approximate.", "A shell's centre is the mean energy of the middle 80% of its filled states, over all its element's atoms, and its marks are the means around their 10% and 90% points. Its count includes its share of the bonds, so a formally empty shell has one too.", "Energies are from the valence-band top, and states are counted down to −12 eV, or −17 for U 6d and Se 4p. A shell may have gaps between its marks, so its centre is a mean and needn't be a level. Weight in a distant band can pull a mark far out, and the centre too.", "In reality the 5f states of U are much changed by spin–orbit coupling and by correlation, which are left out, so their figures are only a rough guide.", "The shares of the highest filled and the lowest empty state are means over any states that are degenerate with them. Those within 0.3 eV can differ, since a flatter band nearby can outweigh that state.", "The rest of the states lies in shells that aren't named, such as most elements' outer s, or in no orbital, as between the atoms. Most metals' empty p shells aren't projected on, so their neighbours' counts and shares take in part of that weight.", "The empty d shell of Ca is projected on for the shares, and not for the counts.", "The d shells of Ca and U are wide enough to take in part of the neighbours' states, so their weight in the filled states can be too high.", "These states are calculated without spin–orbit coupling, which would split Se 4p.", "The remaining notes are on the crystal's structure and ground state.", "A partly filled 5f shell has several states in r²SCAN, and a calculation can end in one that is up to 0.1 eV per atom above the lowest, with another gap and another ranking of the magnetic orders.", "The ground state's moments on uranium are the spins alone, without the orbital moments that spin–orbit coupling brings. The real moments on uranium, and their order, may be quite different, or they may vanish.", "r²SCAN puts the filled 5f levels of uranium too high and the empty ones too low, so the real gap may be much wider than r²SCAN's.", "With spin–orbit coupling a gap in r²SCAN+rVV10 is usually too narrow, so it needn't be nearer the real one than the gap without.", "r²SCAN+rVV10 can choose the wrong magnetic order, or give one to a crystal that really has none."], "caution": "The crystal's structure or ground state is in some doubt; see the notes after the results.", "structure": {"cell": {"a": 8.116, "b": 8.406, "c": 11.619}, "sites": [["Ag", "4e", 0, 0.25, 0.6373], ["Ca", "4c", 0.25, 0.25, 0.25], ["U", "4a", 0, 0, 0], ["Se", "8h", 0, 0.0046, 0.2314], ["Se", "8i", 0.2294, 0.25, 0.9968]], "relaxed_in": "r²SCAN+rVV10", "starting_structure": "a calculated one from the Alexandria database"}, "values": {"filled_shells": {"Ag 4d": {"electrons_per_atom": 9.9, "centre_eV": -2.73, "lower_mark_eV": -3.5, "upper_mark_eV": -0.8}, "U 6d": {"electrons_per_atom": 2.6, "centre_eV": null, "lower_mark_eV": null, "upper_mark_eV": -1.0}, "U 5f": {"electrons_per_atom": 2.8, "centre_eV": -0.55, "lower_mark_eV": -1.8, "upper_mark_eV": -0.1}, "Se 4p": {"electrons_per_atom": 4.6, "centre_eV": -1.67, "lower_mark_eV": -3.3, "upper_mark_eV": -0.3}}, "shares_within_0.3_eV_of_the_valence_band_top_percent": {"Se 4p": 48, "U 5f": 37, "Ag 4d": 10, "Ca 3d": 2, "U 6d": 1, "the rest": 2}, "shares_within_0.3_eV_of_the_conduction_band_bottom_percent": {"U 5f": 82, "Se 4p": 11, "U 6d": 3, "Ca 3d": 1, "Ag 4d": 1, "the rest": 3}, "shares_of_the_highest_filled_state_percent": {"Se 4p": 47, "U 5f": 42, "Ag 4d": 5, "Ca 3d": 4, "U 6d": 1, "the rest": 1}, "shares_of_the_lowest_empty_state_percent": {"U 5f": 80, "U 6d": 9, "Se 4p": 7, "Ca 3d": 1, "the rest": 3}}, "ground_state": {"method": "r²SCAN+rVV10", "program": "our DFT code", "energy_above_hull_meV_per_atom": 72, "magnetic_order": "antiferromagnetic"}, "notes_on_the_results": {"notes": ["Part of U 6d lies far down, among the s bands, which pull its lower mark down to −11.9 eV, and can pull its centre too, which comes out at −3.58 eV, so neither is given as a value.", "The remaining notes are on the crystal's structure and ground state.", "The ground state's band edges weren't searched for again with spin–orbit coupling, so its gap with that may be too wide."]}, "run_times": {"this_property": ["Our DFT code, r²SCAN+rVV10 single point with density of states, 2 runs (28 atoms, 3×3×3 k-mesh, 245-point k-mesh for the density of states, spin-polarised): 3.9 min each on 16 vCPUs (Intel Xeon).", "Of these, the runs added for the analysis of the shells (methods run: r²SCAN+rVV10) used 62 vCPU-minutes.", "Of these, the runs added for the analysis of the band edges (methods run: r²SCAN+rVV10) used 63 vCPU-minutes.", "A calculation may also rest on runs that weren't added for it."]}}